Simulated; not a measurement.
{"formula": "Cs3PuO4(OH)2·3H2O", "space_group": "C2/c", "property": "surface energy and band edges", "of": {"face": "(1 0 0)", "termination": "half a plane of CsO, with H at 0.17 Å beneath it as cut"}, "method": {"name": "r²SCAN on a slab, with HSE06 for the band edges that are marked so", "program": "dft", "known_error": "Magnets with a gap are untested, and on ten faces of other crystals ionisation energies were on average 0.8 eV too low in r²SCAN and 0.4 eV off in HSE06, and up to 1.7 and 1.1 too low."}, "notes": ["The slab was started in the crystal's magnetic order, and no other was tried at the face.", "Its f electrons can settle in other orbitals than the crystal's, which isn't checked directly. In our tests that moved a metal's surface energy by about 0.1 J/m², and made an oxide's far too high.", "The band edges are the crystal's own, and leave out the face's states in the gap.", "The moments are sizes, for each element's outermost atoms, however deep those lie. Each is within a sphere whose radius is about 0.4 of its atom's shortest bond, so a change in that bond at the face changes the value by that alone.", "The cut leaves half of one plane on each side, and a face that ends in a whole plane can have very different values.", "The slab's atoms weren't shaken in DFT, so any distortion that orders the orbitals at the face may have been missed. In our tests with a U on six faces whose ions have a choice of orbitals, shaking lowered two surface energies, by 12 and 23%.", "The slab is bare and stoichiometric. A learned potential (PET-OMat) chose its cut and starting positions, from which r²SCAN relaxed it, with its middle held. A reconstruction may have been missed.", "The remaining notes are on the crystal's structure and ground state.", "A partly filled 5f shell has several states in r²SCAN, and a calculation can end in one that is up to 0.1 eV per atom above the lowest, with another gap and another ranking of the magnetic orders.", "r²SCAN puts the filled 5f levels of plutonium too high and the empty ones too low, so the real gap may be much wider than r²SCAN's, as it was by 1.5 to 2 eV in our tests of three dioxides.", "With spin–orbit coupling a gap in r²SCAN is usually too narrow, so it needn't be nearer the real one than the gap without.", "r²SCAN can choose the wrong magnetic order, or give one to a crystal that really has none."], "caution": "Some of these results are doubtful; see the notes after them.", "values": {"surface_energy_J_per_m2": 0.27, "ionisation_energy_eV": 5.04, "electron_affinity_eV": 2.67, "ionisation_energy_hse06_eV": 6.1, "electron_affinity_hse06_eV": 2.26, "gap_at_face_eV": 2.26, "empty_surface_states_below_conduction_bottom_eV": 0.11, "tensile_surface_stress_averaged_over_directions_N_per_m": 0.3, "outer_atoms_move_out_from_slab_middle_A": {"O": -0.16, "Cs": -0.37}, "moment_within_spheres_of_topmost_atoms_μB": {"Pu": 0.95}, "their_moment_within_spheres_in_the_crystal_μB": {"Pu": 0.94}}, "structure": {"cell": {"a": 12.56, "b": 11.458, "c": 8.013, "beta": 92}, "sites": [["Cs", "4e", 0, 0.0645, 0.25], ["Cs", "8f", 0.1987, 0.4093, 0.4528], ["Pu", "4c", 0.25, 0.25, 0], ["O", "4e", 0, 0.5204, 0.25], ["O", "8f", 0.0714, 0.1832, 0.5829], ["O", "8f", 0.0782, 0.3424, -0.0067], ["O", "8f", 0.1869, 0.1237, 0.8844], ["O", "8f", 0.2223, 0.1805, 0.2032], ["H", "8f", 0.0137, 0.2419, 0.5644], ["H", "8f", 0.0304, 0.4263, 0.8382], ["H", "8f", 0.0594, 0.3843, 0.0929], ["H", "8f", 0.0971, 0.1875, 0.6986]], "relaxed_in": "r²SCAN", "starting_structure": "a measured one from the Crystallography Open Database", "slab": {"atoms": 126, "thickness_A": 18.8, "surface_cell": {"a": 8.01, "b": 11.46, "gamma": 90.0}}}, "ground_state": {"method": "r²SCAN", "program": "dft", "energy_above_hull_meV_per_atom": 0, "magnetic_order": "ferromagnetic", "kind_of_order_is_decided_in_this_method": false}, "notes_on_the_results": {"notes": ["Relaxing forms new O–H bonds of 0.96 Å in place of severed ones.", "It moves H atoms by up to 2.3 Å, so the values are of a face that has rearranged, and may no longer end as it was cut.", "The cut breaks 10.9 Cs–O (3.10 to 3.34 Å) and 2.2 O–H (1.00 Å) bonds per nm², besides 6.5 Cs–O (3.60 Å) contacts and 6.5 H···O (1.68 to 2.15 Å) hydrogen bonds, for the two new faces together.", "The values leave out spin–orbit coupling, which takes the crystal's gap from 2.37 to 1.90 eV, and can move both band edges.", "The remaining notes are on the crystal's structure and ground state.", "The ground state's moments on plutonium are the spins alone, without the orbital moments that spin–orbit coupling brings. The real moments on plutonium, and their order, may be quite different, or they may vanish.", "The magnetic order is undecided, since the lowest states are too close to rank with confidence."]}, "run_times": {"this_property": ["The learned potential PET-OMat, first guess at the structure, which DFT may not use (42 atoms): 11 s on 4 vCPUs (AMD EPYC).", "The learned potential PET-OMat, screening and relaxations of candidate slabs, 6 runs: from 2.2 min (at most 96 atoms, 1 face) to 15 min (at most 200 atoms, 10 faces) on 16 vCPUs, summing to 38 min.", "r²SCAN relaxation in a fixed cell, 6 runs (4 k-points, spin-polarised, cell with vacuum): from 13 min (84 atoms, 12 steps) to 49 min (126 atoms, 9 steps) on 16 vCPUs, summing to 2.5 h.", "r²SCAN single point, 17 runs (spin-polarised): from 22 s (42 atoms, 3×3×3 k-mesh) to 21 min (126 atoms, 9 k-points, cell with vacuum) on 16 vCPUs, summing to 1.7 h.", "r²SCAN single point, 5 runs (126 atoms, spin-polarised, cell with vacuum): from 26 min (9 k-points) to 2.2 h (49 k-points) on 32 vCPUs (Intel Xeon), summing to 8.0 h.", "r²SCAN single point with band energies, 4 runs (spin-polarised): from 43 s (42 atoms, 18 k-points, bands at 1 k-point) to 20 min (126 atoms, 6 k-points, bands at 17 k-points, cell with vacuum) on 16 vCPUs, summing to 48 min.", "HSE06 single point with band energies, 2 runs (42 atoms, 18 k-points, bands at 2 k-points, spin-polarised): 5.4 to 11 min each on 32 vCPUs (Intel Xeon).", "PBEsol+U single point, 2 runs (42 atoms, 9 k-points, spin-polarised): 38 s each on 4 vCPUs (AMD EPYC).", "PBEsol+U search for the lowest filling of the orbitals (42 atoms, 9 k-points, spin-polarised, light settings): 28 s on 4 vCPUs (AMD EPYC).", "HSE06 single point, 3 runs (84 atoms, 4 k-points, spin-polarised, cell with vacuum): 2.2 to 2.6 h each on 32 vCPUs (Intel Xeon), summing to 7.0 h.", "r²SCAN single point, with its SCF unconverged (126 atoms, 9 k-points, spin-polarised, cell with vacuum): 63 min on 16 vCPUs (Intel Xeon).", "Together these used 597 vCPU-hours.", "These runs were for 6 cuts of its faces together."]}}